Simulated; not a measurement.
{"formula": "SrCuTeO5", "space_group": "C2/c", "property": "effective masses", "method": {"name": "r²SCAN without spin–orbit coupling or phonons, as the bare bands' conductivity masses, averaged over each edge's carriers at 300 K", "program": "The DFT code and BoltzTraP2 26.3.1"}, "notes": ["A carrier's mass is the harmonic mean over directions.", "The distance to the next band is the least at one k-point, among the states within 0.1 eV of the edge.", "The moments are held in their order, which a real crystal may have lost at 300 K. Another order, even of nearly the same energy, can halve or double a heavy mass.", "The remaining notes are on the crystal's structure and ground state.", "r²SCAN can choose the wrong magnetic order, or give one to a crystal that really has none."], "caution": "Some of these results are doubtful; see the notes after them.", "values": {"electron_mass_mₑ": 5.3, "electron_masses_by_direction_mₑ": {"at 18° from a": 3.1, "along b": 7.0, "at 18° from the normal to the ab plane": 10}, "electron_density_of_states_mass_mₑ": 6.1, "effective_density_of_conduction_states_at_300_K_per_cm3": 3.8e+20, "distance_to_the_next_conduction_band_of_its_spin_eV": 0.0, "hole_mass_mₑ": 7.2, "hole_masses_by_direction_mₑ": {"at 18° from the normal to the ab plane": 2.8, "at 18° from a": 29, "along b": 48}, "hole_density_of_states_mass_mₑ": 8.7, "effective_density_of_valence_states_at_300_K_per_cm3": 6.4e+20, "distance_to_the_next_valence_band_of_its_spin_eV": 0.01}, "structure": {"cell": {"a": 6.322, "b": 9.508, "c": 7.354, "beta": 108.95}, "sites": [["Sr", "4e", 0, 0.3339, 0.25], ["Cu", "4e", 0, 0.6801, 0.25], ["Te", "4a", 0, 0, 0], ["O", "4e", 0, 0.0691, 0.25], ["O", "8f", 0.0773, 0.1905, 0.5818], ["O", "8f", 0.1882, 0.4559, 0.9381]], "relaxed_in": "r²SCAN", "starting_structure": "a calculated one from the Alexandria database"}, "ground_state": {"method": "r²SCAN", "program": "dft", "energy_above_hull_meV_per_atom": 55, "magnetic_order": "antiferromagnetic"}, "notes_on_the_results": {"notes": ["The gap of these bands, 0.90 eV, is well under HSE06's, 3.17, but HSE06 can overstate the gaps of such compounds, so either may be the nearer.", "The magnetic cell is twice as large as the crystal's primitive cell. That folds the bands, so the next band can be the same one, brought from another wavevector.", "The remaining notes are on the crystal's structure and ground state.", "Without a U, the gap in r²SCAN of a compound with moments on an open d shell can be several times too narrow."], "on_the_method": {"known_error": "We have no test on magnets or on bands as narrow as its electrons' and holes', whose masses depend strongly on the functional, and whose real carriers often hop as small polarons."}}, "run_times": {"this_property": ["r²SCAN single point with band energies, 6 runs (32 atoms, 96 k-points, spin-polarised): from 29 s (bands at 12 k-points) to 2.9 min (bands at 320 k-points) on 16 vCPUs (AMD EPYC), summing to 9.6 min.", "BoltzTraP2, band interpolation and Boltzmann transport (32 atoms, 18 bands, 314 irreducible k-points): 7 s on 4 vCPUs (AMD EPYC).", "Together these used 2.6 vCPU-hours."]}}